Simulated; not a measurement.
{"material": "amorphous Sc₀.₆Hf₀.₄O₁.₇ on 4H-SiC", "family": "amorphous insulators on GaN and silicon carbide", "design": {"channel": "4H-SiC", "host": "Sc", "guest": "Hf", "share": 0.4, "nitrogen": 0}, "what": "one periodic stack of partly crystallised Sc₀.₆Hf₀.₄O₁.₇ and 4H-SiC(0001), with two interfaces", "formula": "Hf15Sc22C120H24O75Si120", "method": "Quenched from the melt with the learned potential PET-MAD, and partly relaxed in r²SCAN with the channel's inner planes held. The barriers use this stack's line-up, HSE06 edges for the channel, and dielectric-dependent PBE0 edges for the vibrating glass. The channel is two mirrored halves, whose backs are capped with hydrogen and face each other across a gap.", "check_against_measurements": {"summary": "Barriers for holes were compared with 18 photoemission values from three groups, mostly of simple oxides on GaN. A change of insulator within one group's values was 0.63 eV off, against 1.03 eV for predicting no change, but among the metal oxides alone it was hardly better than predicting no change. Barriers for electrons failed the same check (1.6 eV off, no better than no change), and oxynitrides, the interface's own dipole and the other properties are unchecked.", "properties": {"barrier for holes": {"bar": "missed, with an error in a change of 0.63 eV, where 0.5 was allowed and predicting no change gives 1.03", "least_change_taken_as_resolved": "0.65 eV"}}, "failed": {"barrier for electrons": "an error in a change of 1.63 eV, against a bar of 0.50 and 1.60 for predicting no change"}}, "known_limit": "Against 12 measured cases on GaN and SiC, ten of this method's conduction edges were within about 0.8 eV, as often high as low. MgO's was about 3 eV too low, and that of an oxide of Al and Ti 1.5 eV too high. So a change in the barrier for electrons between insulators was no better than predicting none.", "caveats": ["By our own rule, a cell is partly crystallised if its cations' strongest Bragg peak is over half a perfect crystal's. Glassy ones have 0.15 to 0.4 of it, and some lie between.", "The hybrid's gaps of these glasses can miss those of real films by about 2 eV either way. Silica's is 9.9 eV against a measured 8.9 (Afanas'ev and Stesmans, 2000), and MgO's barriers on GaN are 2.3 eV for holes and 0.1 for electrons, against a measured 1.2 and 2.8 (Supardan and colleagues, 2019)."], "quench_ps": 13.8, "partly_crystallised": true, "strongest_bragg_peak_of_the_cations": 0.64, "barriers_ev": {"electrons": 0.619, "holes": 2.346}, "r2scan_gap_at_one_k_point_ev": 2.969, "largest_force_left_ev_angstrom": 0.076, "structure_from_learned_potential": {"lattice_angstrom": [[9.228, 5.328, 0.0], [-9.228, 5.328, 0.0], [0.0, 0.0, 43.65]], "sites_fractional": [["Si", 0.9989, 0.4977, 0.6277], ["Si", 0.1597, 0.8309, 0.628], ["Si", 0.9949, 0.0014, 0.6287], ["Si", 0.1672, 0.3345, 0.6255], ["Si", 0.3294, 0.6694, 0.6296], ["Si", 0.3307, 0.1645, 0.6283], ["Si", 0.4992, 0.4995, 0.6276], ["Si", 0.6609, 0.8318, 0.6288], ["Si", 0.5004, 0.0006, 0.6289], ["Si", 0.6635, 0.3345, 0.6268], ["Si", 0.83, 0.6693, 0.6285], ["Si", 0.8301, 0.1675, 0.6273], ["C", 0.1633, 0.6653, 0.6135], ["C", 0.3314, 0.9977, 0.6147], ["C", 0.1646, 0.1653, 0.6133], ["C", 0.3343, 0.5042, 0.6138], ["C", 0.4964, 0.8332, 0.6141], ["C", 0.497, 0.3323, 0.6129], ["C", 0.6641, 0.6671, 0.6136], ["C", 0.8277, 0.9997, 0.6138], ["C", 0.6642, 0.1678, 0.6133], ["C", 0.8327, 0.5019, 0.6143], ["C", 0.9958, 0.8345, 0.6137], ["C", 0.9979, 0.3321, 0.6129], ["Si", 0.1663, 0.6664, 0.5704], ["Si", 0.3331, 0.9994, 0.5708], ["Si", 0.1662, 0.1659, 0.5702], ["Si", 0.334, 0.5015, 0.5703], ["Si", 0.4992, 0.8332, 0.5707], ["Si", 0.4993, 0.333, 0.57], ["Si", 0.6663, 0.667, 0.5703], ["Si", 0.8322, 0.9997, 0.5705], ["Si", 0.6659, 0.1665, 0.5701], ["Si", 0.8335, 0.5008, 0.5705], ["Si", 0.999, 0.8335, 0.5705], ["Si", 0.9994, 0.333, 0.5698], ["C", 0.1667, 0.5, 0.5558], ["C", 0.3333, 0.8333, 0.5558], ["C", 0.1667, 1.0, 0.5558], ["C", 0.3333, 0.3333, 0.5558], ["C", 0.5, 0.6667, 0.5558], ["C", 0.5, 0.1667, 0.5558], ["C", 0.6667, 0.5, 0.5558], ["C", 0.8333, 0.8333, 0.5558], ["C", 0.6667, 1.0, 0.5558], ["C", 0.8333, 0.3333, 0.5558], ["C", 0.0, 0.6667, 0.5558], ["C", 0.0, 0.1667, 0.5558], ["Si", 0.1667, 0.5, 0.5125], ["Si", 0.3333, 0.8333, 0.5125], ["Si", 0.1667, 1.0, 0.5125], ["Si", 0.3333, 0.3333, 0.5125], ["Si", 0.5, 0.6667, 0.5125], ["Si", 0.5, 0.1667, 0.5125], ["Si", 0.6667, 0.5, 0.5125], ["Si", 0.8333, 0.8333, 0.5125], ["Si", 0.6667, 1.0, 0.5125], ["Si", 0.8333, 0.3333, 0.5125], ["Si", 0.0, 0.6667, 0.5125], ["Si", 0.0, 0.1667, 0.5125], ["C", 0.1667, 0.6667, 0.498], ["C", 0.3333, 0.0, 0.498], ["C", 0.1667, 0.1667, 0.498], ["C", 0.3333, 0.5, 0.498], ["C", 0.5, 0.8333, 0.498], ["C", 0.5, 0.3333, 0.498], ["C", 0.6667, 0.6667, 0.498], ["C", 0.8333, 0.0, 0.498], ["C", 0.6667, 0.1667, 0.498], ["C", 0.8333, 0.5, 0.498], ["C", 0.0, 0.8333, 0.498], ["C", 0.0, 0.3333, 0.498], ["Si", 0.1667, 0.6667, 0.4548], ["Si", 0.3333, 0.0, 0.4548], ["Si", 0.1667, 0.1667, 0.4548], ["Si", 0.3333, 0.5, 0.4548], ["Si", 0.5, 0.8333, 0.4548], ["Si", 0.5, 0.3333, 0.4548], ["Si", 0.6667, 0.6667, 0.4548], ["Si", 0.8333, 0.0, 0.4548], ["Si", 0.6667, 0.1667, 0.4548], ["Si", 0.8333, 0.5, 0.4548], ["Si", 0.0, 0.8333, 0.4548], ["Si", 0.0, 0.3333, 0.4548], ["C", 1.0, 0.5, 0.4405], ["C", 0.1667, 0.8333, 0.4405], ["C", 0.0, 0.0, 0.4405], ["C", 0.1667, 0.3333, 0.4405], ["C", 0.3333, 0.6667, 0.4405], ["C", 0.3333, 0.1667, 0.4405], ["C", 0.5, 0.5, 0.4405], ["C", 0.6667, 0.8333, 0.4405], ["C", 0.5, 1.0, 0.4405], ["C", 0.6667, 0.3333, 0.4405], ["C", 0.8333, 0.6667, 0.4405], ["C", 0.8333, 0.1667, 0.4405], ["Si", 1.0, 0.5, 0.3971], ["Si", 0.1667, 0.8333, 0.3971], ["Si", 0.0, 0.0, 0.3971], ["Si", 0.1667, 0.3333, 0.3971], ["Si", 0.3333, 0.6667, 0.3971], ["Si", 0.3333, 0.1667, 0.3971], ["Si", 0.5, 0.5, 0.3971], ["Si", 0.6667, 0.8333, 0.3971], ["Si", 0.5, 1.0, 0.3971], ["Si", 0.6667, 0.3333, 0.3971], ["Si", 0.8333, 0.6667, 0.3971], ["Si", 0.8333, 0.1667, 0.3971], ["C", 0.1667, 0.6667, 0.3826], ["C", 0.3333, 0.0, 0.3826], ["C", 0.1667, 0.1667, 0.3826], ["C", 0.3333, 0.5, 0.3826], ["C", 0.5, 0.8333, 0.3826], ["C", 0.5, 0.3333, 0.3826], ["C", 0.6667, 0.6667, 0.3826], ["C", 0.8333, 0.0, 0.3826], ["C", 0.6667, 0.1667, 0.3826], ["C", 0.8333, 0.5, 0.3826], ["C", 0.0, 0.8333, 0.3826], ["C", 0.0, 0.3333, 0.3826], ["H", 0.1667, 0.6667, 0.3581], ["H", 0.3333, 0.0, 0.3581], ["H", 0.1667, 0.1667, 0.3581], ["H", 0.3333, 0.5, 0.3581], ["H", 0.5, 0.8333, 0.3581], ["H", 0.5, 0.3333, 0.3581], ["H", 0.6667, 0.6667, 0.3581], ["H", 0.8333, 0.0, 0.3581], ["H", 0.6667, 0.1667, 0.3581], ["H", 0.8333, 0.5, 0.3581], ["H", 0.0, 0.8333, 0.3581], ["H", 0.0, 0.3333, 0.3581], ["Si", 0.0027, 0.5005, 0.9992], ["Si", 0.1681, 0.8327, 0.9992], ["Si", 0.0015, 0.9978, 0.0001], ["Si", 0.167, 0.3316, 0.0009], ["Si", 0.3355, 0.6694, 0.9991], ["Si", 0.3348, 0.1655, 0.999], ["Si", 0.5069, 0.5014, 0.9995], ["Si", 0.6682, 0.8346, 0.9986], ["Si", 0.502, 0.0, 0.9999], ["Si", 0.6697, 0.3339, 0.9998], ["Si", 0.8384, 0.6679, 0.9999], ["Si", 0.8357, 0.1654, 0.9995], ["C", 0.1688, 0.6669, 0.014], ["C", 0.3346, 0.9999, 0.0138], ["C", 0.1697, 0.1667, 0.0142], ["C", 0.337, 0.5013, 0.013], ["C", 0.501, 0.8337, 0.0141], ["C", 0.5016, 0.3327, 0.0137], ["C", 0.6699, 0.6681, 0.0137], ["C", 0.8346, 0.9992, 0.0141], ["C", 0.6687, 0.1668, 0.0138], ["C", 0.8354, 0.4989, 0.0142], ["C", 0.0032, 0.8327, 0.0147], ["C", 0.0015, 0.3335, 0.0143], ["Si", 0.1671, 0.6669, 0.0573], ["Si", 0.3333, 0.9999, 0.0573], ["Si", 0.1673, 0.1666, 0.0576], ["Si", 0.3342, 0.5006, 0.0572], ["Si", 0.5, 0.8334, 0.0574], ["Si", 0.5001, 0.3332, 0.0574], ["Si", 0.6673, 0.6672, 0.0572], ["Si", 0.8332, 0.9996, 0.0573], ["Si", 0.6671, 0.1667, 0.0574], ["Si", 0.8337, 0.4997, 0.0575], ["Si", 0.0006, 0.8331, 0.0576], ["Si", 0.0, 0.3333, 0.0575], ["C", 0.1667, 0.5, 0.072], ["C", 0.3333, 0.8333, 0.072], ["C", 0.1667, 1.0, 0.072], ["C", 0.3333, 0.3333, 0.072], ["C", 0.5, 0.6667, 0.072], ["C", 0.5, 0.1667, 0.072], ["C", 0.6667, 0.5, 0.072], ["C", 0.8333, 0.8333, 0.072], ["C", 0.6667, 1.0, 0.072], ["C", 0.8333, 0.3333, 0.072], ["C", 0.0, 0.6667, 0.072], ["C", 0.0, 0.1667, 0.072], ["Si", 0.1667, 0.5, 0.1154], ["Si", 0.3333, 0.8333, 0.1154], ["Si", 0.1667, 1.0, 0.1154], ["Si", 0.3333, 0.3333, 0.1154], ["Si", 0.5, 0.6667, 0.1154], ["Si", 0.5, 0.1667, 0.1154], ["Si", 0.6667, 0.5, 0.1154], ["Si", 0.8333, 0.8333, 0.1154], ["Si", 0.6667, 1.0, 0.1154], ["Si", 0.8333, 0.3333, 0.1154], ["Si", 0.0, 0.6667, 0.1154], ["Si", 0.0, 0.1667, 0.1154], ["C", 0.1667, 0.6667, 0.1298], ["C", 0.3333, 0.0, 0.1298], ["C", 0.1667, 0.1667, 0.1298], ["C", 0.3333, 0.5, 0.1298], ["C", 0.5, 0.8333, 0.1298], ["C", 0.5, 0.3333, 0.1298], ["C", 0.6667, 0.6667, 0.1298], ["C", 0.8333, 0.0, 0.1298], ["C", 0.6667, 0.1667, 0.1298], ["C", 0.8333, 0.5, 0.1298], ["C", 0.0, 0.8333, 0.1298], ["C", 0.0, 0.3333, 0.1298], ["Si", 0.1667, 0.6667, 0.1731], ["Si", 0.3333, 0.0, 0.1731], ["Si", 0.1667, 0.1667, 0.1731], ["Si", 0.3333, 0.5, 0.1731], ["Si", 0.5, 0.8333, 0.1731], ["Si", 0.5, 0.3333, 0.1731], ["Si", 0.6667, 0.6667, 0.1731], ["Si", 0.8333, 0.0, 0.1731], ["Si", 0.6667, 0.1667, 0.1731], ["Si", 0.8333, 0.5, 0.1731], ["Si", 0.0, 0.8333, 0.1731], ["Si", 0.0, 0.3333, 0.1731], ["C", 1.0, 0.5, 0.1873], ["C", 0.1667, 0.8333, 0.1873], ["C", 0.0, 0.0, 0.1873], ["C", 0.1667, 0.3333, 0.1873], ["C", 0.3333, 0.6667, 0.1873], ["C", 0.3333, 0.1667, 0.1873], ["C", 0.5, 0.5, 0.1873], ["C", 0.6667, 0.8333, 0.1873], ["C", 0.5, 1.0, 0.1873], ["C", 0.6667, 0.3333, 0.1873], ["C", 0.8333, 0.6667, 0.1873], ["C", 0.8333, 0.1667, 0.1873], ["Si", 1.0, 0.5, 0.2307], ["Si", 0.1667, 0.8333, 0.2307], ["Si", 0.0, 0.0, 0.2307], ["Si", 0.1667, 0.3333, 0.2307], ["Si", 0.3333, 0.6667, 0.2307], ["Si", 0.3333, 0.1667, 0.2307], ["Si", 0.5, 0.5, 0.2307], ["Si", 0.6667, 0.8333, 0.2307], ["Si", 0.5, 1.0, 0.2307], ["Si", 0.6667, 0.3333, 0.2307], ["Si", 0.8333, 0.6667, 0.2307], ["Si", 0.8333, 0.1667, 0.2307], ["C", 0.1667, 0.6667, 0.2452], ["C", 0.3333, 0.0, 0.2452], ["C", 0.1667, 0.1667, 0.2452], ["C", 0.3333, 0.5, 0.2452], ["C", 0.5, 0.8333, 0.2452], ["C", 0.5, 0.3333, 0.2452], ["C", 0.6667, 0.6667, 0.2452], ["C", 0.8333, 0.0, 0.2452], ["C", 0.6667, 0.1667, 0.2452], ["C", 0.8333, 0.5, 0.2452], ["C", 0.0, 0.8333, 0.2452], ["C", 0.0, 0.3333, 0.2452], ["H", 0.1667, 0.6667, 0.2697], ["H", 0.3333, 0.0, 0.2697], ["H", 0.1667, 0.1667, 0.2697], ["H", 0.3333, 0.5, 0.2697], ["H", 0.5, 0.8333, 0.2697], ["H", 0.5, 0.3333, 0.2697], ["H", 0.6667, 0.6667, 0.2697], ["H", 0.8333, 0.0, 0.2697], ["H", 0.6667, 0.1667, 0.2697], ["H", 0.8333, 0.5, 0.2697], ["H", 0.0, 0.8333, 0.2697], ["H", 0.0, 0.3333, 0.2697], ["O", 0.8296, 0.1835, 0.6654], ["O", 0.4285, 0.6546, 0.7312], ["O", 0.4092, 0.9899, 0.7902], ["O", 0.3225, 0.6829, 0.6674], ["O", 0.8493, 0.2523, 0.8976], ["O", 0.2234, 0.7958, 0.8368], ["Sc", 0.3534, 0.9756, 0.7463], ["Sc", 0.1402, 0.0336, 0.9294], ["O", 0.5483, 0.0435, 0.727], ["O", 0.066, 0.9779, 0.7873], ["O", 0.1476, 0.2669, 0.7189], ["O", 0.8417, 0.6611, 0.963], ["Hf", 0.5927, 0.6941, 0.8741], ["O", 0.9951, 0.9405, 0.7293], ["O", 0.0106, 0.5072, 0.9618], ["O", 0.5618, 0.3412, 0.7987], ["O", 0.0215, 0.4328, 0.7854], ["Hf", 0.3461, 0.9438, 0.8759], ["O", 0.7002, 0.9073, 0.724], ["Sc", 0.7166, 0.0764, 0.8706], ["O", 0.3322, 0.169, 0.6655], ["O", 0.7591, 0.7619, 0.8431], ["O", 0.5301, 0.4885, 0.8467], ["Hf", 0.5085, 0.1671, 0.9334], ["O", 0.3395, 0.1054, 0.9021], ["Sc", 0.4296, 0.8202, 0.8123], ["O", 0.505, 0.0056, 0.9618], ["Sc", 0.3717, 0.494, 0.8168], ["O", 0.6507, 0.8249, 0.6664], ["O", 0.1423, 0.4721, 0.9143], ["Hf", 0.9492, 0.7682, 0.7572], ["O", 0.4206, 0.6672, 0.8459], ["O", 0.7421, 0.6782, 0.7255], ["O", 0.2534, 0.342, 0.7771], ["O", 0.372, 0.1192, 0.8418], ["O", 0.3479, 0.3857, 0.9007], ["O", 0.2922, 0.8051, 0.7199], ["O", 0.9182, 0.5751, 0.9053], ["O", 0.1262, 0.7808, 0.7798], ["Sc", 0.4317, 0.3006, 0.8741], ["Sc", 0.2061, 0.9583, 0.8145], ["Hf", 0.0537, 0.6102, 0.8111], ["O", 0.9358, 0.1251, 0.779], ["O", 0.6603, 0.3333, 0.9615], ["Sc", 0.7001, 0.5697, 0.812], ["O", 0.4786, 0.4096, 0.7207], ["Hf", 0.5734, 0.1724, 0.8129], ["O", 0.5282, 0.5531, 0.7837], ["O", 0.8627, 0.5555, 0.7823], ["O", 0.1682, 0.3333, 0.9627], ["O", 0.5118, 0.4986, 0.9608], ["Hf", 0.6718, 0.1866, 0.6944], ["Sc", 0.718, 0.5239, 0.9329], ["O", 0.2855, 0.6233, 0.7939], ["Sc", 0.2323, 0.5378, 0.8731], ["Sc", 0.8924, 0.9412, 0.8165], ["O", 0.7967, 0.7645, 0.7847], ["Hf", 0.1248, 0.6681, 0.6951], ["O", 0.9779, 0.9999, 0.6654], ["O", 0.3037, 0.1352, 0.7494], ["O", 0.0475, 0.1336, 0.91], ["O", 0.5282, 0.0256, 0.9038], ["O", 0.2027, 0.3652, 0.8419], ["Sc", 0.733, 0.0609, 0.758], ["O", 0.0389, 0.9162, 0.844], ["Hf", 0.1092, 0.6708, 0.9297], ["O", 0.8444, 0.2293, 0.7235], ["Sc", 0.2473, 0.5165, 0.754], ["O", 0.012, 0.9972, 0.9637], ["Sc", 0.6169, 0.732, 0.7557], ["O", 0.34, 0.1582, 0.9606], ["O", 0.7336, 0.6625, 0.8992], ["O", 0.5187, 0.9796, 0.845], ["O", 0.1391, 0.812, 0.6649], ["O", 0.872, 0.0973, 0.8395], ["Hf", 0.3417, 0.4897, 0.9371], ["O", 0.8863, 0.596, 0.8418], ["O", 0.5018, 0.4861, 0.6654], ["O", 0.6081, 0.8831, 0.7851], ["O", 0.5236, 0.0109, 0.6667], ["O", 0.0071, 0.4885, 0.6657], ["Sc", 0.3181, 0.3134, 0.6896], ["O", 0.1751, 0.3419, 0.6628], ["Sc", 0.4883, 0.8231, 0.6997], ["Sc", 0.8303, 0.8635, 0.6948], ["O", 0.656, 0.8368, 0.9617], ["O", 0.9628, 0.631, 0.725], ["O", 0.8429, 0.17, 0.9623], ["O", 0.725, 0.2276, 0.7786], ["O", 0.0934, 0.8514, 0.9029], ["Sc", 0.8469, 0.412, 0.874], ["O", 0.6086, 0.34, 0.9016], ["O", 0.663, 0.3377, 0.6649], ["O", 0.2684, 0.7474, 0.8967], ["O", 0.672, 0.893, 0.8911], ["O", 0.0851, 0.4834, 0.7242], ["Sc", 0.0188, 0.3152, 0.6928], ["O", 0.1694, 0.8286, 0.9613], ["O", 0.0396, 0.4734, 0.8482], ["O", 0.7059, 0.3672, 0.7215], ["O", 0.721, 0.2584, 0.8453], ["Hf", 0.9221, 0.7506, 0.874], ["Sc", 0.5346, 0.8552, 0.9312], ["Hf", 0.8812, 0.4173, 0.7504], ["O", 0.4477, 0.6577, 0.9084], ["Hf", 0.1023, 0.1296, 0.7546], ["O", 0.338, 0.6706, 0.9607], ["Sc", 0.0104, 0.286, 0.8205], ["Hf", 0.6667, 0.5071, 0.6967], ["O", 0.813, 0.6682, 0.6664], ["Sc", 0.443, 0.3453, 0.7637], ["Hf", 0.9901, 0.2582, 0.9293]]}, "structure_after_r2scan": {"lattice_angstrom": [[9.228, 5.328, 0.0], [-9.228, 5.328, 0.0], [0.0, 0.0, 43.65]], "sites_fractional": [["Si", 0.9988, 0.4966, 0.6277], ["Si", 0.1593, 0.8301, 0.6283], ["Si", 0.995, 0.0006, 0.629], ["Si", 0.1668, 0.3333, 0.6257], ["Si", 0.3287, 0.6682, 0.6294], ["Si", 0.3304, 0.1634, 0.6283], ["Si", 0.4984, 0.498, 0.6274], ["Si", 0.6608, 0.8308, 0.6286], ["Si", 0.4998, 0.9998, 0.6288], ["Si", 0.663, 0.3338, 0.6266], ["Si", 0.8294, 0.6683, 0.6287], ["Si", 0.8299, 0.1667, 0.6272], ["C", 0.163, 0.665, 0.6136], ["C", 0.3307, 0.9966, 0.6148], ["C", 0.1642, 0.1645, 0.6135], ["C", 0.3334, 0.503, 0.6139], ["C", 0.4963, 0.8324, 0.6142], ["C", 0.4966, 0.3313, 0.6129], ["C", 0.6636, 0.666, 0.6136], ["C", 0.828, 0.9989, 0.614], ["C", 0.664, 0.1673, 0.6134], ["C", 0.8325, 0.5012, 0.6145], ["C", 0.9957, 0.8339, 0.6141], ["C", 0.9979, 0.3313, 0.6129], ["Si", 0.1662, 0.6663, 0.5704], ["Si", 0.3329, 0.9991, 0.5708], ["Si", 0.166, 0.1656, 0.5703], ["Si", 0.3339, 0.5013, 0.5703], ["Si", 0.4991, 0.833, 0.5706], ["Si", 0.4992, 0.3328, 0.57], ["Si", 0.6662, 0.6667, 0.5703], ["Si", 0.8323, 0.9996, 0.5705], ["Si", 0.6659, 0.1664, 0.5701], ["Si", 0.8336, 0.5008, 0.5705], ["Si", 0.999, 0.8334, 0.5706], ["Si", 0.9995, 0.3328, 0.5698], ["C", 0.1667, 0.5, 0.5558], ["C", 0.3333, 0.8333, 0.5558], ["C", 0.1667, 1.0, 0.5558], ["C", 0.3333, 0.3333, 0.5558], ["C", 0.5, 0.6667, 0.5558], ["C", 0.5, 0.1667, 0.5558], ["C", 0.6667, 0.5, 0.5558], ["C", 0.8333, 0.8333, 0.5558], ["C", 0.6667, 1.0, 0.5558], ["C", 0.8333, 0.3333, 0.5558], ["C", 0.0, 0.6667, 0.5558], ["C", 0.0, 0.1667, 0.5558], ["Si", 0.1667, 0.5, 0.5125], ["Si", 0.3333, 0.8333, 0.5125], ["Si", 0.1667, 1.0, 0.5125], ["Si", 0.3333, 0.3333, 0.5125], ["Si", 0.5, 0.6667, 0.5125], ["Si", 0.5, 0.1667, 0.5125], ["Si", 0.6667, 0.5, 0.5125], ["Si", 0.8333, 0.8333, 0.5125], ["Si", 0.6667, 1.0, 0.5125], ["Si", 0.8333, 0.3333, 0.5125], ["Si", 0.0, 0.6667, 0.5125], ["Si", 0.0, 0.1667, 0.5125], ["C", 0.1667, 0.6667, 0.498], ["C", 0.3333, 0.0, 0.498], ["C", 0.1667, 0.1667, 0.498], ["C", 0.3333, 0.5, 0.498], ["C", 0.5, 0.8333, 0.498], ["C", 0.5, 0.3333, 0.498], ["C", 0.6667, 0.6667, 0.498], ["C", 0.8333, 0.0, 0.498], ["C", 0.6667, 0.1667, 0.498], ["C", 0.8333, 0.5, 0.498], ["C", 0.0, 0.8333, 0.498], ["C", 0.0, 0.3333, 0.498], ["Si", 0.1667, 0.6667, 0.4548], ["Si", 0.3333, 0.0, 0.4548], ["Si", 0.1667, 0.1667, 0.4548], ["Si", 0.3333, 0.5, 0.4548], ["Si", 0.5, 0.8333, 0.4548], ["Si", 0.5, 0.3333, 0.4548], ["Si", 0.6667, 0.6667, 0.4548], ["Si", 0.8333, 0.0, 0.4548], ["Si", 0.6667, 0.1667, 0.4548], ["Si", 0.8333, 0.5, 0.4548], ["Si", 0.0, 0.8333, 0.4548], ["Si", 0.0, 0.3333, 0.4548], ["C", 1.0, 0.5, 0.4405], ["C", 0.1667, 0.8333, 0.4405], ["C", 0.0, 0.0, 0.4405], ["C", 0.1667, 0.3333, 0.4405], ["C", 0.3333, 0.6667, 0.4405], ["C", 0.3333, 0.1667, 0.4405], ["C", 0.5, 0.5, 0.4405], ["C", 0.6667, 0.8333, 0.4405], ["C", 0.5, 1.0, 0.4405], ["C", 0.6667, 0.3333, 0.4405], ["C", 0.8333, 0.6667, 0.4405], ["C", 0.8333, 0.1667, 0.4405], ["Si", 1.0, 0.5, 0.3971], ["Si", 0.1667, 0.8333, 0.3971], ["Si", 0.0, 0.0, 0.3971], ["Si", 0.1667, 0.3333, 0.3971], ["Si", 0.3333, 0.6667, 0.3971], ["Si", 0.3333, 0.1667, 0.3971], ["Si", 0.5, 0.5, 0.3971], ["Si", 0.6667, 0.8333, 0.3971], ["Si", 0.5, 1.0, 0.3971], ["Si", 0.6667, 0.3333, 0.3971], ["Si", 0.8333, 0.6667, 0.3971], ["Si", 0.8333, 0.1667, 0.3971], ["C", 0.1667, 0.6667, 0.3826], ["C", 0.3333, 0.0, 0.3826], ["C", 0.1667, 0.1667, 0.3826], ["C", 0.3333, 0.5, 0.3826], ["C", 0.5, 0.8333, 0.3826], ["C", 0.5, 0.3333, 0.3826], ["C", 0.6667, 0.6667, 0.3826], ["C", 0.8333, 0.0, 0.3826], ["C", 0.6667, 0.1667, 0.3826], ["C", 0.8333, 0.5, 0.3826], ["C", 0.0, 0.8333, 0.3826], ["C", 0.0, 0.3333, 0.3826], ["H", 0.1667, 0.6667, 0.3581], ["H", 0.3333, 0.0, 0.3581], ["H", 0.1667, 0.1667, 0.3581], ["H", 0.3333, 0.5, 0.3581], ["H", 0.5, 0.8333, 0.3581], ["H", 0.5, 0.3333, 0.3581], ["H", 0.6667, 0.6667, 0.3581], ["H", 0.8333, 0.0, 0.3581], ["H", 0.6667, 0.1667, 0.3581], ["H", 0.8333, 0.5, 0.3581], ["H", 0.0, 0.8333, 0.3581], ["H", 0.0, 0.3333, 0.3581], ["Si", 0.0042, 0.5014, 0.9992], ["Si", 0.1694, 0.8363, 0.0002], ["Si", 0.0002, 0.0006, 0.0004], ["Si", 0.1679, 0.3328, 0.0008], ["Si", 0.3382, 0.6695, 0.0001], ["Si", 0.3352, 0.1659, 0.9996], ["Si", 0.5042, 0.501, 0.9997], ["Si", 0.6703, 0.835, 0.9992], ["Si", 0.503, 0.9995, 0.0007], ["Si", 0.6676, 0.3318, 0.0], ["Si", 0.8389, 0.6661, 0.9991], ["Si", 0.8368, 0.1668, 0.9995], ["C", 0.1701, 0.6687, 0.0138], ["C", 0.3363, 0.001, 0.0143], ["C", 0.17, 0.1675, 0.0143], ["C", 0.3365, 0.5008, 0.0138], ["C", 0.503, 0.8341, 0.0146], ["C", 0.5014, 0.3333, 0.0139], ["C", 0.671, 0.6672, 0.0132], ["C", 0.8344, 0.0005, 0.0146], ["C", 0.6693, 0.1669, 0.014], ["C", 0.8353, 0.4981, 0.0138], ["C", 0.0018, 0.8334, 0.0143], ["C", 0.0025, 0.3346, 0.0142], ["Si", 0.1672, 0.667, 0.0573], ["Si", 0.3336, 0.0, 0.0576], ["Si", 0.1674, 0.1668, 0.0576], ["Si", 0.334, 0.5001, 0.0575], ["Si", 0.5005, 0.8336, 0.0577], ["Si", 0.5, 0.3333, 0.0575], ["Si", 0.6677, 0.6669, 0.0571], ["Si", 0.8331, 0.9999, 0.0575], ["Si", 0.6673, 0.1667, 0.0575], ["Si", 0.8335, 0.4994, 0.0573], ["Si", 0.9998, 0.8329, 0.0575], ["Si", 0.0002, 0.3335, 0.0575], ["C", 0.1667, 0.5, 0.072], ["C", 0.3333, 0.8333, 0.072], ["C", 0.1667, 1.0, 0.072], ["C", 0.3333, 0.3333, 0.072], ["C", 0.5, 0.6667, 0.072], ["C", 0.5, 0.1667, 0.072], ["C", 0.6667, 0.5, 0.072], ["C", 0.8333, 0.8333, 0.072], ["C", 0.6667, 1.0, 0.072], ["C", 0.8333, 0.3333, 0.072], ["C", 0.0, 0.6667, 0.072], ["C", 0.0, 0.1667, 0.072], ["Si", 0.1667, 0.5, 0.1154], ["Si", 0.3333, 0.8333, 0.1154], ["Si", 0.1667, 1.0, 0.1154], ["Si", 0.3333, 0.3333, 0.1154], ["Si", 0.5, 0.6667, 0.1154], ["Si", 0.5, 0.1667, 0.1154], ["Si", 0.6667, 0.5, 0.1154], ["Si", 0.8333, 0.8333, 0.1154], ["Si", 0.6667, 1.0, 0.1154], ["Si", 0.8333, 0.3333, 0.1154], ["Si", 0.0, 0.6667, 0.1154], ["Si", 0.0, 0.1667, 0.1154], ["C", 0.1667, 0.6667, 0.1298], ["C", 0.3333, 0.0, 0.1298], ["C", 0.1667, 0.1667, 0.1298], ["C", 0.3333, 0.5, 0.1298], ["C", 0.5, 0.8333, 0.1298], ["C", 0.5, 0.3333, 0.1298], ["C", 0.6667, 0.6667, 0.1298], ["C", 0.8333, 0.0, 0.1298], ["C", 0.6667, 0.1667, 0.1298], ["C", 0.8333, 0.5, 0.1298], ["C", 0.0, 0.8333, 0.1298], ["C", 0.0, 0.3333, 0.1298], ["Si", 0.1667, 0.6667, 0.1731], ["Si", 0.3333, 0.0, 0.1731], ["Si", 0.1667, 0.1667, 0.1731], ["Si", 0.3333, 0.5, 0.1731], ["Si", 0.5, 0.8333, 0.1731], ["Si", 0.5, 0.3333, 0.1731], ["Si", 0.6667, 0.6667, 0.1731], ["Si", 0.8333, 0.0, 0.1731], ["Si", 0.6667, 0.1667, 0.1731], ["Si", 0.8333, 0.5, 0.1731], ["Si", 0.0, 0.8333, 0.1731], ["Si", 0.0, 0.3333, 0.1731], ["C", 1.0, 0.5, 0.1873], ["C", 0.1667, 0.8333, 0.1873], ["C", 0.0, 0.0, 0.1873], ["C", 0.1667, 0.3333, 0.1873], ["C", 0.3333, 0.6667, 0.1873], ["C", 0.3333, 0.1667, 0.1873], ["C", 0.5, 0.5, 0.1873], ["C", 0.6667, 0.8333, 0.1873], ["C", 0.5, 1.0, 0.1873], ["C", 0.6667, 0.3333, 0.1873], ["C", 0.8333, 0.6667, 0.1873], ["C", 0.8333, 0.1667, 0.1873], ["Si", 1.0, 0.5, 0.2307], ["Si", 0.1667, 0.8333, 0.2307], ["Si", 0.0, 0.0, 0.2307], ["Si", 0.1667, 0.3333, 0.2307], ["Si", 0.3333, 0.6667, 0.2307], ["Si", 0.3333, 0.1667, 0.2307], ["Si", 0.5, 0.5, 0.2307], ["Si", 0.6667, 0.8333, 0.2307], ["Si", 0.5, 1.0, 0.2307], ["Si", 0.6667, 0.3333, 0.2307], ["Si", 0.8333, 0.6667, 0.2307], ["Si", 0.8333, 0.1667, 0.2307], ["C", 0.1667, 0.6667, 0.2452], ["C", 0.3333, 0.0, 0.2452], ["C", 0.1667, 0.1667, 0.2452], ["C", 0.3333, 0.5, 0.2452], ["C", 0.5, 0.8333, 0.2452], ["C", 0.5, 0.3333, 0.2452], ["C", 0.6667, 0.6667, 0.2452], ["C", 0.8333, 0.0, 0.2452], ["C", 0.6667, 0.1667, 0.2452], ["C", 0.8333, 0.5, 0.2452], ["C", 0.0, 0.8333, 0.2452], ["C", 0.0, 0.3333, 0.2452], ["H", 0.1667, 0.6667, 0.2697], ["H", 0.3333, 0.0, 0.2697], ["H", 0.1667, 0.1667, 0.2697], ["H", 0.3333, 0.5, 0.2697], ["H", 0.5, 0.8333, 0.2697], ["H", 0.5, 0.3333, 0.2697], ["H", 0.6667, 0.6667, 0.2697], ["H", 0.8333, 0.0, 0.2697], ["H", 0.6667, 0.1667, 0.2697], ["H", 0.8333, 0.5, 0.2697], ["H", 0.0, 0.8333, 0.2697], ["H", 0.0, 0.3333, 0.2697], ["O", 0.8288, 0.1821, 0.6654], ["O", 0.4347, 0.6505, 0.7278], ["O", 0.3952, 0.9764, 0.79], ["O", 0.3206, 0.6805, 0.6674], ["O", 0.8407, 0.231, 0.8979], ["O", 0.218, 0.7677, 0.8355], ["Sc", 0.356, 0.9753, 0.745], ["Sc", 0.1357, 0.0282, 0.9314], ["O", 0.5497, 0.0405, 0.7264], ["O", 0.0927, 0.0322, 0.7967], ["O", 0.1513, 0.2736, 0.7204], ["O", 0.8477, 0.6514, 0.9615], ["Hf", 0.5565, 0.6581, 0.8759], ["O", 0.9924, 0.9351, 0.7326], ["O", 0.016, 0.5144, 0.9616], ["O", 0.5479, 0.3216, 0.8009], ["O", 0.0103, 0.4385, 0.7882], ["Hf", 0.3494, 0.9359, 0.8748], ["O", 0.701, 0.9035, 0.7238], ["Sc", 0.7101, 0.0526, 0.8703], ["O", 0.3323, 0.167, 0.6655], ["O", 0.7375, 0.7455, 0.8454], ["O", 0.5132, 0.4716, 0.8453], ["Hf", 0.4997, 0.1535, 0.934], ["O", 0.3275, 0.086, 0.9029], ["Sc", 0.4166, 0.8017, 0.8104], ["O", 0.5055, 0.0021, 0.9625], ["Sc", 0.3544, 0.4788, 0.815], ["O", 0.6521, 0.824, 0.6664], ["O", 0.1433, 0.4485, 0.9109], ["Hf", 0.9276, 0.7461, 0.755], ["O", 0.4035, 0.6534, 0.8449], ["O", 0.7374, 0.6729, 0.7255], ["O", 0.2612, 0.3359, 0.7761], ["O", 0.3669, 0.0997, 0.8438], ["O", 0.4096, 0.433, 0.9007], ["O", 0.2912, 0.8, 0.7204], ["O", 0.887, 0.5565, 0.9046], ["O", 0.0965, 0.7775, 0.7825], ["Sc", 0.4257, 0.2916, 0.8745], ["Sc", 0.1995, 0.9474, 0.8149], ["Hf", 0.018, 0.6007, 0.8139], ["O", 0.9345, 0.1363, 0.7767], ["O", 0.6507, 0.3244, 0.9616], ["Sc", 0.684, 0.5597, 0.8125], ["O", 0.4763, 0.4064, 0.7204], ["Hf", 0.5685, 0.156, 0.8123], ["O", 0.5302, 0.5445, 0.7825], ["O", 0.8381, 0.5423, 0.7811], ["O", 0.1701, 0.3381, 0.9626], ["O", 0.5046, 0.4985, 0.9612], ["Hf", 0.6703, 0.1852, 0.6938], ["Sc", 0.6874, 0.509, 0.9345], ["O", 0.3065, 0.613, 0.788], ["Sc", 0.2111, 0.5616, 0.8716], ["Sc", 0.8932, 0.9282, 0.8195], ["O", 0.7987, 0.77, 0.7856], ["Hf", 0.1265, 0.6649, 0.6946], ["O", 0.9792, 0.9994, 0.6661], ["O", 0.3027, 0.1295, 0.7478], ["O", 0.0746, 0.1463, 0.9085], ["O", 0.521, 0.0119, 0.9039], ["O", 0.1824, 0.3627, 0.8399], ["Sc", 0.7336, 0.0568, 0.7571], ["O", 0.0244, 0.8704, 0.8443], ["Hf", 0.0624, 0.681, 0.9322], ["O", 0.8422, 0.2286, 0.723], ["Sc", 0.2568, 0.5017, 0.7492], ["O", 0.0047, 0.0099, 0.9639], ["Sc", 0.6108, 0.7284, 0.7561], ["O", 0.3395, 0.1565, 0.9612], ["O", 0.7031, 0.6438, 0.902], ["O", 0.5134, 0.9612, 0.8444], ["O", 0.1389, 0.8103, 0.6654], ["O", 0.8661, 0.0806, 0.8397], ["Hf", 0.3323, 0.4992, 0.9357], ["O", 0.8477, 0.5666, 0.8428], ["O", 0.4997, 0.4837, 0.6653], ["O", 0.6011, 0.8812, 0.7838], ["O", 0.5223, 0.009, 0.6666], ["O", 0.0079, 0.4861, 0.6657], ["Sc", 0.3159, 0.3091, 0.6896], ["O", 0.1736, 0.3384, 0.6631], ["Sc", 0.4906, 0.8213, 0.6986], ["Sc", 0.8293, 0.8603, 0.6945], ["O", 0.6636, 0.8358, 0.9623], ["O", 0.9563, 0.6189, 0.724], ["O", 0.8454, 0.1733, 0.9624], ["O", 0.7182, 0.2201, 0.7781], ["O", 0.0252, 0.8354, 0.9099], ["Sc", 0.8199, 0.3853, 0.876], ["O", 0.6011, 0.3221, 0.9008], ["O", 0.6623, 0.3374, 0.6649], ["O", 0.2133, 0.7419, 0.897], ["O", 0.6629, 0.8724, 0.8921], ["O", 0.0848, 0.48, 0.7245], ["Sc", 0.0175, 0.3129, 0.6928], ["O", 0.1688, 0.8427, 0.9623], ["O", 0.0156, 0.4664, 0.8497], ["O", 0.6985, 0.3607, 0.7222], ["O", 0.7188, 0.2366, 0.8442], ["Hf", 0.886, 0.7256, 0.876], ["Sc", 0.542, 0.8554, 0.9323], ["Hf", 0.8776, 0.4097, 0.7506], ["O", 0.4156, 0.6711, 0.9064], ["Hf", 0.1031, 0.1288, 0.7565], ["O", 0.3517, 0.6716, 0.9622], ["Sc", 0.9897, 0.279, 0.8212], ["Hf", 0.6626, 0.5012, 0.6961], ["O", 0.8123, 0.6673, 0.6667], ["Sc", 0.4479, 0.3363, 0.7633], ["Hf", 0.9924, 0.2484, 0.9284]]}, "definitions": "The barrier for holes is the channel's valence edge less the insulator's, and that for electrons is the insulator's conduction edge less the channel's. By our own rule, the glass's valence edge passes over one filled level for every 20 anions, which in oxides usually puts it 0.2 to 0.7 eV under the highest, and with nitrogen can put it further. Its conduction edge passes over up to as many empty levels that are spread over fewer than ten atoms.", "run_times": ["r²SCAN and HSE06 on the channel's crystal (8 atoms): 8 s on 16 vCPUs (Intel Xeon).", "melt, quench and vibrations of the glass with PET-MAD, 6 runs (108 atoms): 1,511 to 1,806 s each on 4 vCPUs (AMD EPYC).", "r²SCAN relaxation of the glass in the DFT code, 6 runs (108 atoms): 99 to 429 s each on 16 vCPUs (AMD EPYC).", "levels of the glass in the DFT code, once with HSE06 and twice with dielectric-dependent PBE0, 6 runs (108 atoms): 391 to 631 s each on 16 vCPUs (AMD EPYC).", "melt and quench of the insulator on the channel with PET-MAD, 10 runs (280 atoms): 1,026 to 1,794 s each on 16 vCPUs (AMD EPYC, Intel Xeon).", "r²SCAN relaxation of the stack in the DFT code, 10 runs (376 atoms): 230 to 771 s each on 16 vCPUs (AMD EPYC, Intel Xeon)."]}